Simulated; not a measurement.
{"formula": "MgF2", "space_group": "P4_2/mnm", "property": "the optical frequencies, with the atoms that move in each", "method": {"name": "lattice dynamics at Γ, starting from the crystal as relaxed in PBE+D3", "program": "our DFT code", "run_in": "PBE+D3", "as_run": ["Our DFT code calculated the vibrations at Γ by perturbation theory in PBE+D3, for the relaxed crystal."], "in_general": "The harmonic frequencies at the zone centre of the primitive cell are calculated in the ground state's own method and magnetic order, for a metal or an insulator. They leave out the longitudinal shift, anharmonicity and the rest of the zone, so they can't show that a crystal is stable. Against 15 or more crystals' measurements, r²SCAN's and HSE06's highest frequency was typically 2 or 3% off, more if soft. Our DFT code gives the force constants, or VASP the forces on displaced atoms, from which our own scripts take them. The scripts impose the crystal's symmetry and the acoustic sum rule, and find the modes."}, "notes": ["Our DFT code calculated the vibrations at Γ by perturbation theory in PBE+D3, for the relaxed crystal."], "values": {"lowest_optical_vibration_at_Γ_in_cm⁻¹": 82, "highest_vibration_at_Γ_without_the_longitudinal_shift_in_cm⁻¹": 504}, "structure": {"cell": {"a": 4.658, "c": 3.076}, "sites": [["Mg", "2a", 0, 0, 0], ["F", "4f", 0.3031, 0.3031, 0]], "relaxed_in": "PBE+D3", "starting_structure": "a measured one from the Crystallography Open Database"}, "notes_on_the_results": {"notes": ["Optical vibrations at Γ in cm⁻¹, each with the element that has the largest share of its kinetic energy: 82 (100% F), 200 (57% Mg), 236 (×2, 70% F), 283 (×2, 100% F), 293 (100% F), 386 (61% Mg), 395 (100% F), 401 (×2, 96% Mg), 411 (57% F), 440 (×2, 65% F), 504 (100% F). In a polar crystal these are the transverse frequencies.", "Each element's frequency in cm⁻¹, if one of its atoms moved in every primitive cell, all in step, with the other atoms held, as a root mean square over sites and directions: Mg 333 and F 313. That leaves out the forces between an atom and its own copies, the nearest 3.1 Å away, so an atom that moved alone could be far faster. The root mean square of all the frequencies at Γ, with the three acoustic ones as zero, is 320 cm⁻¹."]}, "run_times": {"this_calculation": ["Our DFT code, PBE+D3 DFPT Γ-point phonons with their ground state (6 atoms, 128 k-points): 22 s on 4 vCPUs (Intel Xeon)."]}}